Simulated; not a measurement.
{"material": "amorphous SiO₂/largely crystalline HfO₂ with an oxide layer of 75% In and 25% Lu", "family": "dipole layers between amorphous silica and largely crystalline hafnia", "design": {"dopant": "In", "codopant": "Lu", "share": 25}, "added_cations_1e14_per_cm2": {"In": 5.44, "Lu": 1.81}, "method": "Learned potentials made this structure. NEP89 quenched the two films, and PET-MAD relaxed them, and then, with every mass set to 25 u, melted the middle of the stack at 5000 K, held it at 3200 K for 4.5 ps, cooled it to 1400 K in 9 ps and then to 100 K, and relaxed it. r²SCAN at 500 eV (PAW, Γ point, dipole correction) then relaxed it for up to 12 steps, towards 0.12 eV/Å. Atoms tagged 0 stayed where the potentials put them, and those tagged 2 moved as one body. The undoped stacks' and crystalline oxides' values were calculated beforehand in the DFT code, with the same PAW files. A threshold shift is the vacuum step of a blank, which is the same stack with a layer of HfO₂, less this stack's.", "check_against_measurements": "This method missed its check: for six elements, differences between mean shifts were 0.32 V off, where 0.25 was allowed and predicting no change gives 0.44. That supports a large change's direction, and not its size. The other quantities are unchecked. No measured shift was compared for In. No measured shift was compared for Lu.", "limits": "There is no silicon channel, gate metal or fixed charge, and the layer was put at the interface by hand. The potentials have no explicit long-range electrostatics. PET-MAD's energies favour large dipoles more than r²SCAN's do, so it probably exaggerates differences between layers. The slab's free faces can set its gap. The melt's height is fixed by an assumed volume for each oxide, which the added thickness mostly repeats.", "note": "This is one small glass. Its step scatters from glass to glass by 0.6 to 1.2 V, depending on the layer, so only the mean of many is a prediction. A state's shares are as the DFT code divides it among the atoms, and another division would give other shares.", "zero_of_the_shifts": "The blank only adds HfO₂ to HfO₂, which should shift nothing, yet its vacuum step lies 0.26 ± 0.05 V from that of the stack with no layer, for an unknown cause. So the zero of these shifts is unsure by about that much, and those from the blank were mostly more negative than the measured ones. This layer's mean shift is negative from the blank and positive from the stack with no layer, so the calculation doesn't show which way it moves a threshold.", "threshold_shift_of_all_cells_V": {"mean": -0.205, "standard_error": 0.072, "cells": 127, "mean_from_the_stack_with_no_layer": 0.057}, "r2SCAN": {"vacuum_step_hafnia_less_silica_eV": -1.384, "slab_gap_eV": 3.703, "highest_filled_state_shares": {"O": 0.93, "Si": 0.03, "Hf": 0.0, "Lu": 0.03, "In": 0.01}, "lowest_empty_state_shares": {"O": 0.58, "Si": 0.07, "Hf": 0.04, "Lu": 0.03, "In": 0.29}, "threshold_shift_V": -0.136, "largest_force_left_eV_per_angstrom": 0.194, "dopants": {"In": {"effective_coordination_number": 4.88, "oxygen_bond_angstrom": 2.122, "share_of_its_oxygens_on_Si": 0.73, "share_of_its_oxygens_on_Hf": 0.42}, "Lu": {"effective_coordination_number": 4.08, "oxygen_bond_angstrom": 2.15, "share_of_its_oxygens_on_Si": 0.78, "share_of_its_oxygens_on_Hf": 0.22}}, "Si_O_Si_bridges": 37, "oxygens_on_one_Si": 23, "O_O_bonds": 0}, "structure_from_the_learned_potentials": {"cell_angstrom": [10.5, 10.5, 29.0], "elements": "O Si O Si O O O Si O O Si Si O O Si Si O Si O Si O O O O O O Si O O Si Si O Si O O O O O O O O O Si O Si Si Si Si O O O O O O O O Si Si O O O O Si Si O O Si O O O O Si O O Hf O Hf O O O O O O O Hf Hf O Hf O O O O O O O O O O O Hf O Hf O O O Hf Hf O Hf O Hf O O O O Hf O O O O O Hf Hf Hf O Hf O Hf O O O O O Hf Hf O Hf Hf Hf O Hf O Hf O O O O O Lu O O In O Lu O O In O In In In O In O", "tags": "10011010111001110001011000111001110010000001100101111000100010110011111012112111111111122212211122222221211122212221212122211111222121122221112211111111111111111111", "positions_angstrom": [[0.857, 5.219, 13.691], [8.084, 5.656, 6.747], [2.458, 1.23, 7.943], [4.966, 1.777, 13.395], [4.006, 5.946, 9.997], [4.621, 7.228, 5.652], [2.448, 2.963, 10.01], [8.967, 0.831, 7.331], [4.521, 8.664, 16.225], [5.88, 7.513, 10.308], [5.304, 6.097, 10.926], [7.81, 8.662, 6.948], [7.625, 8.585, 8.582], [8.544, 7.138, 10.817], [6.601, 0.9, 19.803], [6.44, 8.928, 9.66], [8.011, 5.58, 8.375], [2.859, 3.557, 5.914], [8.404, 7.239, 6.42], [4.592, 6.896, 13.829], [5.014, 1.647, 7.39], [1.99, 2.686, 13.751], [0.505, 8.507, 14.292], [6.356, 9.006, 6.316], [0.539, 3.223, 8.112], [4.599, 8.04, 8.115], [6.411, 3.147, 11.061], [9.966, 2.961, 14.374], [0.42, 3.179, 11.964], [5.016, 5.669, 6.066], [3.93, 6.607, 8.542], [7.19, 9.478, 11.001], [1.244, 7.361, 9.461], [4.718, 6.138, 12.409], [9.648, 1.973, 6.383], [4.716, 5.544, 7.644], [0.848, 0.906, 10.607], [10.43, 6.488, 9.099], [6.643, 5.344, 5.982], [5.637, 10.237, 8.905], [2.336, 6.854, 8.299], [2.965, 3.714, 7.525], [6.07, 1.26, 8.537], [9.198, 4.604, 10.377], [8.501, 8.628, 11.52], [10.417, 3.417, 6.593], [4.815, 8.59, 6.586], [9.483, 9.071, 14.504], [9.85, 0.458, 8.626], [3.731, 0.733, 13.081], [7.854, 2.688, 11.722], [9.461, 0.178, 14.778], [1.607, 7.217, 11.021], [3.967, 4.629, 5.319], [7.546, 1.38, 7.889], [0.984, 8.976, 9.191], [5.333, 4.256, 15.001], [3.644, 0.997, 6.801], [3.87, 9.921, 6.371], [9.304, 4.615, 6.362], [6.256, 4.766, 10.868], [1.226, 3.705, 5.61], [8.991, 5.999, 9.673], [0.696, 3.654, 13.493], [8.76, 9.914, 6.543], [3.258, 1.998, 5.554], [0.162, 10.172, 9.838], [4.42, 3.156, 14.155], [6.172, 2.41, 9.647], [4.599, 5.706, 14.982], [8.003, 0.016, 19.6], [2.073, 2.758, 8.478], [10.13, 2.201, 17.987], [3.09, 9.092, 21.859], [10.344, 1.594, 15.98], [8.338, 5.187, 19.832], [1.338, 7.977, 22.145], [1.313, 7.72, 20.071], [6.649, 4.689, 18.117], [3.119, 4.811, 18.08], [1.229, 3.207, 16.31], [10.027, 4.731, 18.052], [4.874, 5.238, 19.834], [4.43, 0.823, 15.682], [3.097, 1.087, 19.578], [3.083, 6.281, 19.554], [10.154, 7.637, 18.073], [10.089, 0.064, 23.247], [8.337, 4.162, 23.674], [4.836, 4.161, 23.681], [4.605, 2.514, 20.108], [8.34, 1.356, 23.622], [1.34, 9.416, 23.671], [8.319, 7.774, 19.922], [8.638, 8.438, 15.815], [2.948, 7.648, 18.101], [10.088, 9.092, 21.858], [8.337, 9.414, 23.673], [4.838, 6.605, 23.624], [3.09, 5.312, 23.25], [10.085, 1.315, 21.663], [3.09, 0.061, 23.25], [1.335, 6.606, 23.616], [1.322, 5.214, 19.776], [1.334, 1.357, 23.62], [10.033, 1.004, 19.59], [10.068, 6.241, 19.543], [1.277, 10.418, 19.877], [6.588, 0.062, 23.25], [3.091, 3.842, 21.859], [8.336, 2.726, 22.148], [3.083, 10.092, 18.196], [6.584, 3.843, 21.86], [3.09, 1.315, 21.668], [4.839, 9.413, 23.677], [1.351, 3.71, 18.296], [6.583, 6.566, 21.668], [5.23, 2.474, 11.941], [6.586, 9.094, 21.858], [1.346, 2.428, 19.952], [10.088, 6.564, 21.663], [8.337, 7.977, 22.147], [6.587, 5.311, 23.252], [1.318, 8.933, 18.495], [4.858, 7.743, 19.933], [8.42, 8.868, 18.142], [10.055, 10.134, 17.977], [4.734, 8.903, 18.21], [1.341, 4.164, 23.673], [3.089, 6.565, 21.666], [4.842, 1.356, 23.626], [6.807, 4.378, 14.415], [8.34, 6.603, 23.617], [4.824, 3.707, 18.48], [6.632, 6.278, 19.52], [10.089, 3.84, 21.858], [4.838, 7.975, 22.149], [1.34, 2.726, 22.146], [10.089, 5.312, 23.247], [6.552, 2.037, 18.566], [8.35, 3.59, 18.356], [5.155, 3.437, 16.422], [4.837, 2.725, 22.15], [6.587, 1.317, 21.666], [8.18, 2.376, 16.276], [8.636, 8.619, 13.138], [3.148, 2.324, 18.003], [5.86, 7.871, 13.912], [3.153, 9.742, 14.953], [1.575, 0.511, 15.781], [8.57, 2.52, 20.05], [7.969, 2.769, 13.96], [3.181, 7.731, 13.862], [9.704, 2.699, 10.443], [6.751, 9.939, 17.199], [9.719, 9.524, 10.968], [1.35, 7.065, 13.03], [5.226, 0.023, 19.595], [6.343, 1.343, 16.382], [2.305, 1.917, 11.774], [2.971, 2.289, 15.738], [6.406, 1.347, 14.063], [6.549, 8.313, 15.725], [6.652, 7.562, 17.884]]}, "structure_after_r2SCAN": {"cell_angstrom": [10.5, 10.5, 29.0], "elements": "O Si O Si O O O Si O O Si Si O O Si Si O Si O Si O O O O O O Si O O Si Si O Si O O O O O O O O O Si O Si Si Si Si O O O O O O O O Si Si O O O O Si Si O O Si O O O O Si O O Hf O Hf O O O O O O O Hf Hf O Hf O O O O O O O O O O O Hf O Hf O O O Hf Hf O Hf O Hf O O O O Hf O O O O O Hf Hf Hf O Hf O Hf O O O O O Hf Hf O Hf Hf Hf O Hf O Hf O O O O O Lu O O In O Lu O O In O In In In O In O", "tags": "10011010111001110001011000111001110010000001100101111000100010110011111012112111111111122212211122222221211122212221212122211111222121122221112211111111111111111111", "positions_angstrom": [[0.752, 5.348, 13.573], [8.084, 5.656, 6.747], [2.458, 1.23, 7.943], [4.846, 1.808, 13.513], [3.984, 5.938, 9.986], [4.621, 7.228, 5.652], [2.513, 3.003, 9.975], [8.967, 0.831, 7.331], [4.459, 9.05, 15.984], [5.878, 7.503, 10.295], [5.276, 6.097, 10.916], [7.81, 8.662, 6.948], [7.625, 8.585, 8.582], [8.548, 7.157, 10.807], [6.528, 1.273, 19.601], [6.426, 8.923, 9.648], [8.011, 5.58, 8.375], [2.859, 3.557, 5.914], [8.404, 7.239, 6.42], [4.536, 7.058, 13.732], [5.014, 1.647, 7.39], [1.935, 2.833, 13.64], [0.511, 8.735, 14.229], [6.356, 9.006, 6.316], [0.539, 3.223, 8.112], [4.599, 8.04, 8.115], [6.306, 3.116, 11.068], [9.903, 3.091, 14.213], [0.41, 3.26, 11.834], [5.016, 5.669, 6.066], [3.93, 6.607, 8.542], [7.182, 9.49, 10.977], [1.245, 7.366, 9.447], [4.648, 6.202, 12.378], [9.648, 1.973, 6.383], [4.716, 5.544, 7.644], [0.858, 0.93, 10.576], [10.43, 6.488, 9.099], [6.643, 5.344, 5.982], [5.637, 10.237, 8.905], [2.336, 6.854, 8.299], [2.965, 3.714, 7.525], [6.07, 1.26, 8.537], [9.141, 4.614, 10.373], [8.497, 8.653, 11.478], [10.417, 3.417, 6.593], [4.815, 8.59, 6.586], [9.466, 9.287, 14.399], [9.85, 0.458, 8.626], [3.597, 0.781, 12.968], [7.791, 2.685, 11.653], [9.432, 0.397, 14.594], [1.629, 7.244, 11.0], [3.967, 4.629, 5.319], [7.546, 1.38, 7.889], [0.984, 8.976, 9.191], [5.292, 4.457, 14.805], [3.644, 0.997, 6.801], [3.87, 9.921, 6.371], [9.304, 4.615, 6.362], [6.181, 4.742, 10.899], [1.226, 3.705, 5.61], [8.989, 6.01, 9.669], [0.634, 3.78, 13.354], [8.76, 9.914, 6.543], [3.258, 1.998, 5.554], [0.179, 10.186, 9.827], [4.353, 3.379, 13.991], [6.118, 2.418, 9.63], [4.574, 5.914, 14.923], [7.928, 0.393, 19.386], [2.073, 2.758, 8.478], [10.076, 2.616, 17.839], [3.016, 9.477, 21.604], [10.248, 1.795, 15.891], [8.274, 5.572, 19.586], [1.263, 8.363, 21.889], [1.262, 8.13, 19.799], [6.576, 5.06, 17.878], [3.039, 5.171, 17.839], [1.104, 3.47, 16.119], [9.951, 5.141, 17.794], [4.794, 5.62, 19.587], [4.362, 1.163, 15.224], [3.017, 1.47, 19.341], [3.002, 6.669, 19.288], [10.097, 8.066, 17.838], [10.014, 0.45, 22.992], [8.263, 4.548, 23.418], [4.762, 4.547, 23.426], [4.517, 2.896, 19.863], [8.265, 1.742, 23.367], [1.266, 9.802, 23.416], [8.249, 8.151, 19.673], [8.558, 8.733, 15.7], [2.865, 8.026, 17.817], [10.013, 9.478, 21.603], [8.262, 9.8, 23.418], [4.763, 6.99, 23.368], [3.015, 5.697, 22.994], [10.011, 1.7, 21.408], [3.016, 0.447, 22.995], [1.261, 6.992, 23.361], [1.239, 5.612, 19.527], [1.26, 1.743, 23.365], [9.917, 1.373, 19.36], [9.994, 6.641, 19.287], [1.173, 10.813, 19.56], [6.514, 0.448, 22.994], [3.016, 4.228, 21.603], [8.262, 3.112, 21.892], [3.066, 10.469, 17.988], [6.51, 4.229, 21.605], [3.015, 1.701, 21.412], [4.764, 9.799, 23.422], [1.251, 4.095, 18.064], [6.508, 6.951, 21.412], [5.173, 2.4, 11.96], [6.511, 9.479, 21.602], [1.317, 2.828, 19.721], [10.013, 6.95, 21.408], [8.262, 8.363, 21.892], [6.512, 5.697, 22.996], [1.265, 9.334, 18.192], [4.772, 8.12, 19.682], [8.339, 9.243, 17.9], [9.906, 10.586, 17.646], [4.69, 9.287, 17.984], [1.266, 4.55, 23.418], [3.015, 6.951, 21.411], [4.767, 1.742, 23.37], [6.757, 4.574, 14.198], [8.265, 6.989, 23.362], [4.754, 4.077, 18.247], [6.556, 6.636, 19.274], [10.015, 4.226, 21.603], [4.764, 8.361, 21.893], [1.265, 3.112, 21.891], [10.015, 5.698, 22.991], [6.471, 2.403, 18.376], [8.289, 3.969, 18.109], [5.178, 3.647, 16.243], [4.763, 3.111, 21.895], [6.512, 1.703, 21.41], [8.162, 2.666, 16.164], [8.638, 8.683, 13.095], [3.107, 2.67, 17.741], [5.808, 8.03, 13.736], [2.978, 9.934, 14.706], [1.508, 0.711, 15.74], [8.478, 2.903, 19.814], [7.92, 2.946, 13.802], [3.121, 7.881, 13.753], [9.633, 2.693, 10.388], [6.628, 10.278, 17.01], [9.722, 9.548, 10.95], [1.276, 7.194, 12.986], [5.166, 0.388, 19.392], [6.292, 1.674, 16.231], [2.314, 1.982, 11.708], [2.852, 2.551, 15.577], [6.417, 1.502, 14.033], [6.471, 8.631, 15.504], [6.578, 7.905, 17.643]]}, "run_times": ["melt and quench of 2 cells with the learned potential PET-MAD, 64 runs (164 atoms): 2,206 to 5,253 s each on 4 vCPUs (AMD EPYC, Intel Xeon).", "r²SCAN relaxation, 128 runs (164 atoms): 121 to 874 s each on 16 vCPUs (AMD EPYC, Intel Xeon).", "HSE06 single point, 4 runs (164 atoms): 380 to 559 s each on 16 vCPUs (AMD EPYC)."]}